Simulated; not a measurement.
{"formula": "Na3LiZr2Se6", "space_group": "C2/m", "property": "spin–orbit splittings at the band edges", "method": {"name": "r²SCAN with spin–orbit coupling", "program": "dft", "known_error": "In our tests on 11 semiconductors with no atom heavier than tellurium, r²SCAN's split-off energies were typically 5% under the measured ones (in Carrier and Wei, arXiv:cond-mat/0403409), while its gaps are usually too narrow, and its spin splittings have had only one test against measurement (Sakano et al., arXiv:1205.3005)."}, "notes": ["The bands, and so the gap, were made self-consistent with spin–orbit coupling, with no atom moved.", "The crystal has an inversion, which with time reversal keeps every level twofold, so no band's spins are split.", "Coordinates of k are in the reciprocal axes of the conventional cell.", "The remaining notes are on the crystal's structure and ground state.", "The gap in r²SCAN is typically 20 to 30% too narrow, by our tests."], "caution": "Some of these results are doubtful; see the notes after them.", "values": {"r²SCAN_gap_without_the_coupling_eV": 1.54, "r²SCAN_gap_with_the_coupling_eV": 1.4, "valence_top_at": "Γ", "conduction_bottom_at": "zone-boundary point k = (0, 1, 0)", "valence_spin_splitting_meV": 0, "valence_spin_splitting_coefficient_α_eV_Å": 0, "conduction_spin_splitting_meV": 0, "conduction_spin_splitting_coefficient_α_eV_Å": 0}, "structure": {"cell": {"a": 6.844, "b": 11.856, "c": 7.225, "beta": 108.46}, "sites": [["Na", "2a", 0, 0, 0], ["Na", "4g", 0, 0.3378, 0], ["Li", "2d", 0, 0.5, 0.5], ["Zr", "4h", 0, 0.1676, 0.5], ["Se", "4i", 0.2274, 0, 0.7215], ["Se", "8j", 0.2476, 0.3267, 0.7218]], "relaxed_in": "r²SCAN", "starting_structure": "a calculated one, made by putting other elements into a structure from the Materials Project or the Crystallography Open Database and relaxing it with the learned potential PET-OMat"}, "ground_state": {"method": "r²SCAN", "program": "dft", "energy_above_hull_meV_per_atom": 0, "magnetic_order": "none"}, "notes_on_the_results": {"notes": ["Without the coupling, the valence edge at Γ has three levels within 345 meV. With it, the second pair of levels there lies 169 meV lower than the first, and the third 610 meV lower. The closest fit to one threefold level has a split-off energy of 424 meV. That doesn't count as a value, since levels so far apart may be unrelated, and fit by chance.", "Without the coupling, the conduction edge isn't a threefold level that lies clear of the other bands, so it gets no split-off energy."]}, "run_times": {"this_property": ["r²SCAN+SOC single point with band energies (12 atoms, 36 k-points, with a search for the band edges over many further k-points): 16 s on 16 vCPUs (AMD EPYC)."]}}